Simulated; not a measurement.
{"material": "amorphous C₈₀H₂₀ at 2.310 g/cm³", "family": "covalent amorphous films", "design": {"base": "C", "second": "H", "second_percent": 20, "third": null, "third_percent": 0, "fourth": null, "fourth_percent": 0, "packing": 76}, "nominal_atomic_percent": {"C": 80.0, "H": 20.0}, "method": "One cell of this glass, which learned potentials quenched from the melt and DFT then relaxed. One cell's values scatter about the glass's. Springs hindered gas molecules from forming while it was hot, and where there is Si they also hinder any O from bonding to C or H. The density is an input. So fast a quench leaves far more dangling bonds than a real film has, and the composition may really crystallise or unmix. VASP then calculated the cells in r²SCAN+rVV10 at one k-point, without spin. A cell counts as relaxed if no force is over 0.15 eV/Å. A learned potential proposes how the ions follow a strain or a field, and directions in which it slides are pinned. That can leave one cell's modulus a fifth too high. The moduli are Voigt's averages, an upper bound. Neighbours are counted within 0.4 Å of the sum of their covalent radii but not across four-membered rings, and their means are over the atoms other than hydrogen. The mean bond length averages each kind of bond's median, and leaves out bonds to hydrogen. The formation energy is from the elements' crystals and molecules, whose runs had their own cutoff and k-meshes, with no correction. The electrons' responses are plain r²SCAN's. The spectrum is of independent electrons on a finer mesh, with the empty bands raised by HSE06's shift. The index is at 633 nm, from ε∞ in a finite field, with that spectrum's dispersion. A defect's absorption can pull a cell's index below √ε∞.", "check_against_measurements": {"summary": "Against measurements on deposited films, at their measured densities, this method's mean error, and its root-mean-square error in a change, were: Young's modulus 15% high and 31% (9 cases, and 4 with no value); index 31% high and 76% (10 cases, and 7 with no value); dielectric constant κ 4% low and 23% (13 cases, and 1 with no value). Over amorphous materials of all sorts, they were 1% high and 2% for 50 bond lengths, and 1% high and 13% for 53 coordination numbers. The index did no better than predicting no change. No formation energy or thermal conductivity was compared.", "properties": {"Young's modulus": {"bar": "missed, with an error in a change of 31%, against a bar of 22% and 143% for predicting no change", "least_change_taken_as_resolved": "37%"}, "dielectric constant κ": {"bar": "missed, with an error in a change of 23%, against a bar of 15% and 40% for predicting no change", "least_change_taken_as_resolved": "27%"}, "mean bond length": {"bar": "missed, with an error in a change of 2.7% among films, against a bar of 2% and 22% for predicting no change", "least_change_taken_as_resolved": "4%"}, "mean coordination number": {"bar": "missed, with an error in a change of 13% (15% among films), against a bar of 10% and 69% for predicting no change", "least_change_taken_as_resolved": "17%"}}, "failed": {"refractive index": "an error in a change of 76%, against a bar of 3.5% and 18% for predicting no change"}}, "atoms_in_the_cell": {"C": 95, "H": 24}, "density_g_per_cm3": 2.31, "youngs_modulus_gpa": 285.283, "mean_coordination": 3.389, "mean_bond_length_angstrom": 1.486, "formation_energy_ev_per_atom": 0.418, "pressure_gpa": 7.375, "bulk_modulus_gpa": 173.11, "shear_modulus_gpa": 116.41, "hse06_gap_between_levels_at_gamma_ev": 0.335, "failures": ["It gave no response to a field. Its gap in r²SCAN is under 0.25 eV, which is too narrow for a finite field."], "structure_from_the_learned_potential": {"cubic_cell_side_angstrom": 9.426, "positions_angstrom": {"C": [[5.601, 7.496, 1.105], [7.161, 3.614, 6.873], [7.686, 9.0, 0.837], [8.654, 6.006, 3.26], [6.805, 6.908, 8.389], [4.766, 1.502, 7.462], [3.162, 3.604, 7.384], [6.846, 4.287, 2.628], [3.023, 0.675, 1.077], [5.706, 2.275, 4.614], [9.246, 3.018, 9.075], [6.848, 2.958, 0.287], [2.042, 4.09, 6.645], [7.793, 4.883, 3.683], [1.649, 5.435, 6.606], [0.602, 4.326, 4.753], [6.686, 7.53, 3.284], [5.588, 5.208, 0.451], [7.738, 5.779, 6.071], [3.846, 9.083, 1.65], [6.02, 5.347, 1.876], [9.21, 8.335, 3.059], [5.387, 4.409, 2.884], [6.576, 4.487, 7.697], [3.953, 0.572, 5.099], [6.036, 6.794, 2.169], [1.036, 6.643, 1.716], [6.63, 5.931, 7.175], [6.942, 9.415, 9.007], [8.772, 1.223, 4.082], [3.899, 8.43, 5.404], [8.156, 7.247, 3.259], [5.099, 7.845, 6.204], [8.701, 2.542, 3.763], [3.65, 4.52, 8.316], [7.711, 4.224, 5.732], [5.59, 5.58, 4.995], [8.07, 6.675, 9.288], [3.566, 0.619, 3.689], [1.167, 4.502, 3.253], [3.694, 2.294, 6.918], [3.173, 1.665, 5.816], [8.618, 0.257, 3.032], [8.395, 8.567, 7.182], [8.788, 2.966, 2.374], [2.294, 2.493, 5.069], [4.105, 6.862, 8.764], [1.53, 2.656, 1.318], [5.042, 8.828, 1.041], [4.635, 4.173, 9.347], [2.428, 1.697, 1.835], [6.05, 1.732, 0.833], [7.752, 0.476, 1.972], [8.604, 3.836, 4.563], [1.447, 3.439, 5.611], [5.864, 8.704, 6.901], [3.382, 5.308, 3.866], [5.441, 0.934, 5.171], [5.474, 6.616, 9.307], [1.288, 7.571, 7.397], [8.517, 7.884, 0.712], [9.008, 0.349, 7.868], [3.663, 8.791, 3.073], [3.219, 5.933, 8.315], [6.943, 8.335, 7.881], [5.329, 6.323, 6.285], [1.779, 8.81, 7.642], [0.708, 5.916, 3.037], [2.864, 6.585, 4.021], [1.11, 2.434, 9.408], [6.134, 4.102, 9.023], [1.78, 1.468, 8.66], [3.125, 1.027, 9.17], [6.895, 1.635, 1.869], [4.441, 0.976, 8.665], [0.62, 3.655, 2.076], [0.771, 5.732, 5.434], [5.558, 0.472, 0.108], [3.05, 1.738, 3.081], [7.417, 3.084, 1.832], [4.799, 5.096, 4.032], [8.081, 2.33, 9.044], [6.988, 5.276, 4.899], [2.577, 4.253, 3.443], [1.371, 6.701, 4.205], [0.067, 7.755, 1.677], [3.653, 7.798, 4.04], [2.762, 2.872, 3.824], [5.778, 0.76, 6.616], [9.035, 6.374, 6.13], [2.07, 6.356, 7.489], [0.848, 8.14, 4.133], [1.005, 0.528, 7.897], [9.348, 7.429, 6.948], [8.026, 0.991, 8.603]], "H": [[3.824, 7.896, 8.723], [6.3, 7.329, 4.276], [8.877, 6.301, 8.666], [0.959, 6.027, 0.824], [5.404, 2.271, 3.58], [4.323, 3.374, 0.587], [6.79, 1.131, 6.769], [2.834, 8.922, 7.784], [5.179, 3.062, 5.136], [9.149, 4.087, 9.21], [6.758, 2.48, 4.634], [8.095, 8.875, 6.17], [7.275, 2.576, 7.056], [0.421, 4.408, 1.325], [1.648, 8.843, 3.944], [0.405, 8.429, 5.076], [4.754, 3.673, 2.415], [5.99, 0.195, 4.592], [6.491, 8.577, 3.099], [8.933, 0.927, 5.113], [7.869, 5.894, 0.597], [3.02, 8.188, 5.991], [4.444, 5.875, 6.697], [2.063, 7.017, 1.752]]}}, "structure_relaxed_by_dft": {"cubic_cell_side_angstrom": 9.426, "positions_angstrom": {"C": [[5.623, 7.488, 1.109], [7.181, 3.62, 6.881], [7.692, 9.007, 0.827], [8.644, 6.025, 3.243], [6.811, 6.907, 8.379], [4.709, 1.451, 7.452], [3.157, 3.592, 7.371], [6.832, 4.287, 2.617], [3.065, 0.713, 1.116], [5.698, 2.312, 4.669], [9.253, 3.015, 9.074], [6.831, 2.949, 0.289], [2.032, 4.084, 6.629], [7.774, 4.899, 3.672], [1.654, 5.425, 6.594], [0.579, 4.32, 4.763], [6.691, 7.546, 3.3], [5.576, 5.214, 0.444], [7.728, 5.794, 6.043], [3.891, 9.094, 1.653], [5.993, 5.335, 1.875], [9.239, 8.348, 3.022], [5.379, 4.398, 2.876], [6.581, 4.487, 7.699], [3.972, 0.559, 5.099], [6.048, 6.795, 2.174], [1.045, 6.608, 1.703], [6.629, 5.93, 7.168], [6.94, 9.412, 8.997], [8.758, 1.23, 4.104], [3.915, 8.432, 5.407], [8.158, 7.274, 3.265], [5.107, 7.846, 6.201], [8.667, 2.537, 3.794], [3.633, 4.519, 8.306], [7.717, 4.245, 5.733], [5.569, 5.571, 4.996], [8.084, 6.676, 9.27], [3.651, 0.625, 3.679], [1.147, 4.492, 3.284], [3.655, 2.278, 6.894], [3.126, 1.644, 5.793], [8.638, 0.277, 3.003], [8.407, 8.581, 7.176], [8.773, 2.934, 2.378], [2.189, 2.448, 5.045], [4.106, 6.869, 8.764], [1.51, 2.635, 1.383], [5.077, 8.83, 1.038], [4.627, 4.186, 9.334], [2.443, 1.708, 1.893], [6.036, 1.734, 0.818], [7.729, 0.474, 1.973], [8.574, 3.846, 4.558], [1.378, 3.413, 5.638], [5.882, 8.705, 6.89], [3.384, 5.317, 3.815], [5.448, 0.957, 5.194], [5.484, 6.626, 9.3], [1.308, 7.584, 7.337], [8.542, 7.88, 0.693], [9.027, 0.341, 7.886], [3.708, 8.781, 3.069], [3.216, 5.938, 8.303], [6.96, 8.335, 7.867], [5.325, 6.32, 6.285], [1.791, 8.819, 7.618], [0.705, 5.917, 3.042], [2.867, 6.576, 4.011], [1.084, 2.381, 0.057], [6.119, 4.095, 9.012], [1.763, 1.453, 8.712], [3.116, 1.041, 9.209], [6.87, 1.642, 1.88], [4.403, 0.911, 8.64], [0.618, 3.639, 2.101], [0.765, 5.731, 5.44], [5.56, 0.464, 0.093], [3.15, 1.756, 3.109], [7.395, 3.083, 1.845], [4.788, 5.086, 4.022], [8.086, 2.335, 9.062], [6.971, 5.288, 4.887], [2.567, 4.245, 3.417], [1.375, 6.705, 4.19], [0.11, 7.755, 1.632], [3.665, 7.803, 4.041], [2.754, 2.878, 3.862], [5.787, 0.765, 6.632], [9.034, 6.399, 6.093], [2.081, 6.359, 7.468], [0.872, 8.154, 4.108], [1.015, 0.535, 7.894], [9.362, 7.446, 6.904], [8.035, 0.978, 8.63]], "H": [[3.814, 7.903, 8.721], [6.295, 7.353, 4.292], [8.887, 6.289, 8.644], [0.943, 5.963, 0.828], [5.428, 2.32, 3.623], [4.314, 3.393, 0.587], [6.781, 1.166, 6.813], [2.842, 8.909, 7.808], [5.148, 3.083, 5.201], [9.202, 4.099, 9.158], [6.747, 2.528, 4.729], [8.123, 8.936, 6.171], [7.315, 2.577, 7.055], [0.414, 4.384, 1.339], [1.679, 8.852, 3.921], [0.423, 8.46, 5.048], [4.742, 3.649, 2.414], [6.019, 0.236, 4.605], [6.486, 8.595, 3.118], [8.846, 0.896, 5.137], [7.891, 5.891, 0.587], [3.026, 8.212, 6.0], [4.426, 5.876, 6.688], [2.089, 6.947, 1.714]]}}, "run_times": ["melt and quenches on learned NEPs in LAMMPS, and an anneal on PET-MAD-S 1.6, 6 runs (113 to 119 atoms): 3,321 to 5,335 s each on 4 vCPUs (Intel Xeon).", "r²SCAN+rVV10 relaxation in VASP, 5 runs (113 to 119 atoms): 345 to 608 s each on 16 vCPUs (AMD EPYC, Intel Xeon).", "r²SCAN response to a field in VASP, with no result, 3 runs: 49 to 3,457 s each on 16 vCPUs (AMD EPYC).", "r²SCAN+rVV10 elastic constants in VASP, 5 runs (113 to 119 atoms): 579 to 840 s each on 16 vCPUs (AMD EPYC).", "HSE06 levels in VASP, 4 runs (113 to 119 atoms): 47 to 318 s each on 16 vCPUs (AMD EPYC, Intel Xeon).", "r²SCAN optical spectrum in VASP, 4 runs (113 to 119 atoms): 203 to 501 s each on 16 vCPUs (AMD EPYC).", "r²SCAN response to a field in VASP (113 atoms): 1,530 s on 16 vCPUs (AMD EPYC).", "r²SCAN+rVV10 force constants in VASP (113 atoms): 793 s on 16 vCPUs (AMD EPYC)."]}